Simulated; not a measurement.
{"formula": "Rb4LaAc3S8", "space_group": "R-3m", "property": "refractive index and optical absorption", "method": {"name": "r²SCAN+rVV10 by independent particles, moved to HSE06's gap, without excitons, local fields, phonons or spin–orbit coupling", "program": "dft", "known_error": "In our tests on 54 crystals with direct gaps over 1.2 eV, it missed the refractive index measured below the gap by 3% on average, while Abbe numbers were about a quarter too high, and absorption near the edge was often only half the measured."}, "notes": ["r²SCAN+rVV10 misplaces the f levels of La, so the transitions from or to them are unreliable.", "The onsets share the error of HSE06's gap. In our tests on 150 semiconductors to which it gave 1 to 4 eV, HSE06 missed the measured gap by 0.3 eV on average, and was up to about 1 eV too narrow in ionic ones.", "The remaining notes are on the crystal's structure and ground state.", "The gap in r²SCAN+rVV10 is typically 20 to 30% too narrow, by our tests."], "caution": "Some of these results are doubtful; see the notes after them.", "values": {"refractive_index_at_long_wavelengths": 2.07, "electronic_permittivity": 4.31, "refractive_index_at_589_nm": 2.16, "refractive_index_at_589_nm_by_polarisation": {"across c": 2.2, "along c": 2.09}, "birefringence_at_long_wavelengths": 0.091, "birefringence_at_589_nm": 0.111, "abbe_number": 17, "onset_of_direct_absorption_at_1_per_μm_eV": 3.76, "onset_above_band_gap_eV": 0.11, "onset_of_direct_absorption_at_10_per_μm_eV": 3.94, "direct_absorption_at_589_nm_per_μm": 0, "efficiency_of_an_ideal_solar_cell_0.5_μm_thick_by_direct_absorption_percent": 0.4}, "structure": {"cell": {"a": 8.803, "c": 22.858}, "sites": [["Rb", "3a", 0, 0, 0], ["Rb", "9e", 0.5, 0, 0], ["La", "3b", 0, 0, 0.5], ["Ac", "9d", 0.5, 0, 0.5], ["S", "6c", 0, 0, 0.236], ["S", "18h", 0.1634, 0.8366, 0.5681]], "relaxed_in": "r²SCAN+rVV10", "starting_structure": "a calculated one from the Alexandria database"}, "ground_state": {"method": "r²SCAN+rVV10", "program": "dft", "energy_above_hull_meV_per_atom": 3, "magnetic_order": "none"}, "notes_on_the_results": {"notes": ["Every transition is moved up by 0.58 eV, which makes the least direct gap 3.65 eV, as in HSE06. That is also its band gap. The calculated cell is nearly 4 copies of a smaller one, whose bands it folds together, so the least direct gap here may be an indirect gap of that smaller cell.", "The transition across r²SCAN+rVV10's least direct gap, at Γ in this cell's folded zone, is forbidden or nearly so: its Kane energy 2|p|²/m is under 0.01 eV. The first transition at that point whose mean Kane energy is 1 eV or more lies 0.11 eV higher.", "The polarisations' onsets lie close together: their spread, from where one reaches 1 per μm to where all do, is 0.05 eV.", "Up to 11 eV, the mean ε₂, smoothed by 0.1 eV, has a peak of 6.7 at 7.2 eV.", "Spin–orbit coupling, which is left out, narrows the band gap by 0.09 eV, and may move the onsets by as much."]}, "run_times": {"this_property": ["HSE06 single point with band energies (16 atoms, 16 k-points, bands at 3 k-points): 72 s on 32 vCPUs (Intel Xeon).", "r²SCAN+rVV10 single point with independent-particle optics, 2 runs (16 atoms, 50 k-points): 1.9 min (1 k-point for the optics, 85 empty bands) and 17 min (137 empty bands, k·p interpolation between the k-points) on 4 vCPUs (Intel Xeon).", "Together these used 1.9 vCPU-hours."]}}